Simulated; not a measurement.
{"formula": "RbLiTeO3·2H2O", "space_group": "P1", "property": "spin–orbit splittings at the band edges", "method": {"name": "r²SCAN with spin–orbit coupling", "program": "dft", "known_error": "In our tests on 11 semiconductors with no atom heavier than tellurium, r²SCAN's split-off energies were typically 5% under the measured ones (in Carrier and Wei, arXiv:cond-mat/0403409), while its gaps are usually too narrow, and its spin splittings have had only one test against measurement (Sakano et al., arXiv:1205.3005)."}, "notes": ["The bands, and so the gap, were made self-consistent with spin–orbit coupling, with no atom moved.", "Coordinates of k are in the reciprocal axes of the conventional cell.", "The remaining notes are on the crystal's structure and ground state.", "The gap in r²SCAN is typically 20 to 30% too narrow, by our tests."], "values": {"r²SCAN_gap_without_the_coupling_eV": 4.36, "r²SCAN_gap_with_the_coupling_eV": 4.34, "valence_top_at": "zone-boundary point k = (0.5, 0, 0.5)", "conduction_bottom_at": "near k = (0, 0.5, 0.02)", "valence_spin_splitting_meV": 0, "valence_spin_splitting_coefficient_α_eV_Å": "under 0.05", "conduction_spin_splitting_meV": 5, "conduction_spin_splitting_coefficient_α_eV_Å": 0.22}, "structure": {"cell": {"a": 4.532, "b": 6.042, "c": 6.436, "alpha": 70.32, "beta": 75.23, "gamma": 89.33}, "sites": [["Rb", "1a", 0, 0, 0], ["Li", "1a", 0.312, 0.1959, 0.4127], ["H", "1a", 0.3722, 0.4407, 0.0209], ["H", "1a", 0.7244, 0.4408, 0.0173], ["H", "1a", 0.727, 0.237, 0.5967], ["H", "1a", 0.7519, -0.0027, 0.5705], ["Te", "1a", 0.2676, 0.6337, 0.5818], ["O", "1a", 0.053, 0.4012, 0.5375], ["O", "1a", 0.08, 0.9049, 0.4554], ["O", "1a", 0.0931, 0.5691, 0.8944], ["O", "1a", 0.5242, 0.3474, 0.0928], ["O", "1a", 0.5922, 0.0979, 0.6191]], "relaxed_in": "r²SCAN", "starting_structure": "a calculated one from the Alexandria database"}, "ground_state": {"method": "r²SCAN", "program": "dft", "energy_above_hull_meV_per_atom": 6, "magnetic_order": "none"}, "notes_on_the_results": {"notes": ["Without the coupling, neither edge is a threefold level that lies clear of the other bands, so no split-off energy is given.", "Spins at the valence edge: the band's two branches lie within 1 meV of each other. Near the zone-boundary point k = (0.5, 0, 0.5) they have no splitting that is linear in k, or one with a coefficient under 0.05 eV Å. The fit gives about 0.021, which is too small to be resolved here.", "Spins at the conduction edge: the band's two branches lie 5.3 meV apart. The edge lies 0.022 Å⁻¹ from the zone-boundary point k = (0, 0.5, 0), where time reversal makes them meet, and 1.8 meV lower than the band there. Near that point they part by 2αk, with a linear coefficient α of 0.22 eV Å roughly along [0 1 0], 0.12 roughly along [0 1 −3], and next to nothing at right angles to both. The edge's offset is partly in a direction with less splitting, and parts the levels only as 0.012 Å⁻¹ would at the largest α. The spins mix Rashba's pattern with Dresselhaus's. Their component along any one axis makes up at most 77% of their squared length, with each direction of k weighted by its splitting squared. Rashba's pattern makes up 56% of the spins' squared length, with the same weights."]}, "run_times": {"this_property": ["r²SCAN+SOC single point with band energies (12 atoms, 60 k-points, with a search for the band edges over many further k-points): 17 s on 16 vCPUs (AMD EPYC)."]}}